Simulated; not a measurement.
{"formula": "MgRhSi2", "space_group": "Cmcm", "property": "orbital make-up of the electronic states", "method": {"name": "r²SCAN, with Löwdin's projections of the states", "program": "our DFT code", "known_error": "In our tests on 61 crystals, our DFT code and VASP agreed within 0.05 eV on a centre and 1 point on a share nine times in ten, but another choice of orbitals often changes a share by 10 to 60% of itself, and typically moves a centre by 0.1 eV, or by 0.3 for an early metal's d and 0.7 for a metal's p."}, "notes": ["Our DFT code projects the states on free atoms' orbitals, made orthogonal by Löwdin's method, and our own script averages over energy, so counts and shares are approximate.", "A shell's centre is the mean energy of the middle 80% of its filled states, over all its element's atoms, and its marks are the means around their 10% and 90% points. Its count includes its share of the bonds, so a formally empty shell has one too.", "Energies are from the Fermi level, and states are counted down to −12 eV, or −17 for Si 3p. A shell may have gaps between its marks, so its centre is a mean and needn't be a level. Weight in a distant band can pull a mark far out, and the centre too.", "Densities of states are of both spins, and are converged to about 5%, except beside narrow peaks and in dips. Those at the Fermi level are averaged over about 0.1 eV, so beside a steep edge they take in its tail.", "The rest of the states lies in shells that aren't named, such as most elements' outer s, or in no orbital, as between the atoms. Most metals' empty p shells aren't projected on, so their neighbours' counts and shares take in part of that weight."], "structure": {"cell": {"a": 3.735, "b": 8.938, "c": 7.235}, "sites": [["Mg", "4c", 0, 0.0692, 0.25], ["Rh", "4c", 0, 0.7857, 0.25], ["Si", "8f", 0, 0.3566, 0.0422]], "relaxed_in": "r²SCAN", "starting_structure": "a calculated one from the Alexandria database"}, "values": {"filled_shells": {"Rh 4d": {"electrons_per_atom": 8.5, "centre_eV": -3.71, "lower_mark_eV": -6.1, "upper_mark_eV": -1.9}, "Si 3p": {"electrons_per_atom": 3.0, "centre_eV": -4.14, "lower_mark_eV": -8.4, "upper_mark_eV": -1.0}}, "states_at_the_fermi_level_per_eV_per_atom": 0.28, "mean_states_per_eV_per_atom_in_ranges_from_the_fermi_level": {"−1.5 to 0 eV": 0.33, "−0.3 to 0 eV": 0.25, "0 to 0.3 eV": 0.26, "0 to 1.5 eV": 0.2}, "shares_at_the_fermi_level_percent": {"Si 3p": 51, "Rh 4d": 25, "the rest": 24}, "states_at_the_fermi_level_per_eV_per_atom_of_its_element": {"Rh 4d": 0.28, "Si 3p": 0.29}}, "ground_state": {"method": "r²SCAN", "program": "our DFT code", "energy_above_hull_meV_per_atom": 40, "magnetic_order": "none"}, "notes_on_the_results": {"notes": ["Within 1.5 eV of the Fermi level the density of states, per eV and atom and averaged over about 0.1 eV, is highest (0.40) at −1.35 eV. Within 1.5 eV of the Fermi level it is lowest (0.13) at +0.80 eV."]}, "run_times": {"this_property": ["Our DFT code, r²SCAN single point with density of states (8 atoms, 500 k-points, 3,249-point k-mesh for the density of states): 17 s on 16 vCPUs (AMD EPYC)."]}}